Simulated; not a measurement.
{"series": "Ions by the loss of Cl from NbFClₙ, in the gas", "what_changes": "the number of Cl ligands, n", "about": "These values are gathered from the members' own records, and the series may have further members that aren't given here. A pair of members is compared in the methods that have both. The methods disagree on it if two put it in opposite orders, each by more than any stated margin, and it's otherwise too close to tell if one is within that margin. Signs are counted likewise. A percentage is null where the mean size is within the margin. Agreement between methods doesn't show that they're right.", "quantities": [{"quantity": "the threshold at 0 K of dissociative attachment, with the electron on what is lost, in eV", "methods_and_checks": ["A threshold is the least energy that an electron has to bring for the parts at rest, with no barrier or resonance calculated, and a negative one means that the step gives out energy. Single points in PySCF, in a triple-zeta basis with diffuse functions (quadruple zeta for CCSD(T)), on ωB97X-D3(BJ) structures, with a shared spin–orbit shift and, unless the value is vertical, zero-point energy. A member may never have been made. Each ion has the lowest form that any start reached. Other isomers weren't searched for, and may lie lower. Thresholds of attachment aren't checked against measurements."], "members": [{"member": "e⁻ + NbFCl → NbF + Cl⁻", "ωB97M-V": 1.51, "PBE0-D3(BJ)": 1.53, "r²SCAN-D4": 1.52, "B2GP-PLYP-D3(BJ)": 1.7, "CCSD(T)": 1.67}, {"member": "e⁻ + NbFCl2 → NbFCl + Cl⁻", "ωB97M-V": 0.85, "PBE0-D3(BJ)": 0.87, "r²SCAN-D4": 0.89, "B2GP-PLYP-D3(BJ)": 0.9, "CCSD(T)": 0.83}, {"member": "e⁻ + NbFCl3 → NbFCl2 + Cl⁻", "ωB97M-V": 0.41, "PBE0-D3(BJ)": 0.53, "r²SCAN-D4": 0.62, "B2GP-PLYP-D3(BJ)": 0.58, "CCSD(T)": 0.49}, {"member": "e⁻ + NbFCl4 → NbFCl3 + Cl⁻", "ωB97M-V": -0.66, "PBE0-D3(BJ)": -0.47, "r²SCAN-D4": -0.25, "B2GP-PLYP-D3(BJ)": -0.34, "CCSD(T)": -0.45}], "agreement": {"margin": 0.05, "all methods": {"on_each_member's_sign": {"agree": 4, "disagree": 0}, "on_each_pair's_order": {"agree": 6, "disagree": 0}}, "PBE0-D3(BJ) against ωB97M-V": {"on_each_member's_sign": {"agree": 4, "disagree": 0}, "on_each_pair's_order": {"agree": 6, "disagree": 0}, "mean_difference": 0.0875, "mean_absolute_difference_as_percent_of_the_mean_size": 10.2, "mean_absolute_difference_in_changes_between_members_as_percent_of_their_mean_size": 8.8}, "r²SCAN-D4 against ωB97M-V": {"on_each_member's_sign": {"agree": 4, "disagree": 0}, "on_each_pair's_order": {"agree": 6, "disagree": 0}, "mean_difference": 0.168, "mean_absolute_difference_as_percent_of_the_mean_size": 19.5, "mean_absolute_difference_in_changes_between_members_as_percent_of_their_mean_size": 19.7}, "B2GP-PLYP-D3(BJ) against ωB97M-V": {"on_each_member's_sign": {"agree": 4, "disagree": 0}, "on_each_pair's_order": {"agree": 6, "disagree": 0}, "mean_difference": 0.182, "mean_absolute_difference_as_percent_of_the_mean_size": 21.3, "mean_absolute_difference_in_changes_between_members_as_percent_of_their_mean_size": 11.9}, "CCSD(T) against ωB97M-V": {"on_each_member's_sign": {"agree": 4, "disagree": 0}, "on_each_pair's_order": {"agree": 6, "disagree": 0}, "mean_difference": 0.107, "mean_absolute_difference_as_percent_of_the_mean_size": 13.7, "mean_absolute_difference_in_changes_between_members_as_percent_of_their_mean_size": 11.1}}}, {"quantity": "the threshold at 0 K of dissociative ionisation, in eV", "methods_and_checks": ["A threshold is the least energy that an electron has to bring for the parts at rest, with no barrier or resonance calculated, and a negative one means that the step gives out energy. Single points in PySCF, in a triple-zeta basis with diffuse functions (quadruple zeta for CCSD(T)), on ωB97X-D3(BJ) structures, with a shared spin–orbit shift and, unless the value is vertical, zero-point energy. A member may never have been made. Each ion has the lowest form that any start reached. Other isomers weren't searched for, and may lie lower. The check that follows covers only the members that are marked as within it. On 16 measured thresholds of dissociative ionisation (of halomethanes, three hydrides and three carbonyls), ωB97M-V is off by a mean of 0.25 eV (2.1%), which passes the limit of 3% that was set beforehand, as do its trends."], "members": [{"member": "e⁻ + NbFCl → NbF⁺ + Cl + 2 e⁻", "note": "In B2GP-PLYP-D3(BJ), NbF⁺ slid away from the electronic state that it started in.", "ωB97M-V": 12.3, "PBE0-D3(BJ)": 12.43, "r²SCAN-D4": 12.5, "B2GP-PLYP-D3(BJ)": 12.49, "CCSD(T)": 12.58}, {"member": "e⁻ + NbFCl2 → NbFCl⁺ + Cl + 2 e⁻", "ωB97M-V": 12.41, "PBE0-D3(BJ)": 12.49, "r²SCAN-D4": 12.63, "B2GP-PLYP-D3(BJ)": 12.49, "CCSD(T)": 12.53}, {"member": "e⁻ + NbFCl3 → NbFCl2⁺ + Cl + 2 e⁻", "ωB97M-V": 12.27, "PBE0-D3(BJ)": 12.26, "r²SCAN-D4": 12.23, "B2GP-PLYP-D3(BJ)": 12.22, "CCSD(T)": 12.2}, {"member": "e⁻ + NbFCl4 → NbFCl3⁺ + Cl + 2 e⁻", "ωB97M-V": 10.94, "PBE0-D3(BJ)": 10.93, "r²SCAN-D4": 11.0, "B2GP-PLYP-D3(BJ)": 10.93, "CCSD(T)": 10.93}], "agreement": {"margin": 0.05, "all methods": {"on_each_member's_sign": {"agree": 4, "disagree": 0}, "on_each_pair's_order": {"agree": 4, "disagree": 0, "too_close_to_tell": 2}}, "PBE0-D3(BJ) against ωB97M-V": {"on_each_member's_sign": {"agree": 4, "disagree": 0}, "on_each_pair's_order": {"agree": 5, "disagree": 0, "too_close_to_tell": 1}, "mean_difference": 0.0475, "mean_absolute_difference_as_percent_of_the_mean_size": 0.5, "mean_absolute_difference_in_changes_between_members_as_percent_of_their_mean_size": 11.5}, "r²SCAN-D4 against ωB97M-V": {"on_each_member's_sign": {"agree": 4, "disagree": 0}, "on_each_pair's_order": {"agree": 5, "disagree": 0, "too_close_to_tell": 1}, "mean_difference": 0.11, "mean_absolute_difference_as_percent_of_the_mean_size": 1.1, "mean_absolute_difference_in_changes_between_members_as_percent_of_their_mean_size": 20.7}, "B2GP-PLYP-D3(BJ) against ωB97M-V": {"on_each_member's_sign": {"agree": 4, "disagree": 0}, "on_each_pair's_order": {"agree": 4, "disagree": 0, "too_close_to_tell": 2}, "mean_difference": 0.0525, "mean_absolute_difference_as_percent_of_the_mean_size": 0.7, "mean_absolute_difference_in_changes_between_members_as_percent_of_their_mean_size": 18.2}, "CCSD(T) against ωB97M-V": {"on_each_member's_sign": {"agree": 4, "disagree": 0}, "on_each_pair's_order": {"agree": 4, "disagree": 0, "too_close_to_tell": 2}, "mean_difference": 0.08, "mean_absolute_difference_as_percent_of_the_mean_size": 1.0, "mean_absolute_difference_in_changes_between_members_as_percent_of_their_mean_size": 26.6}}}, {"quantity": "the threshold at 0 K of dissociative attachment, with the electron on what remains, in eV", "methods_and_checks": ["A threshold is the least energy that an electron has to bring for the parts at rest, with no barrier or resonance calculated, and a negative one means that the step gives out energy. Single points in PySCF, in a triple-zeta basis with diffuse functions (quadruple zeta for CCSD(T)), on ωB97X-D3(BJ) structures, with a shared spin–orbit shift and, unless the value is vertical, zero-point energy. A member may never have been made. Each ion has the lowest form that any start reached. Other isomers weren't searched for, and may lie lower. Thresholds of attachment aren't checked against measurements."], "members": [{"member": "e⁻ + NbFCl → NbF⁻ + Cl", "note": "The methods disagree on the spin of NbF⁻: the sextet is lower in r²SCAN-D4, by up to 0.13 eV. The relaxed NbF⁻ is taken as the quartet in every method.", "ωB97M-V": 4.17, "PBE0-D3(BJ)": 4.32, "r²SCAN-D4": 4.4, "B2GP-PLYP-D3(BJ)": 4.34, "CCSD(T)": 4.14}, {"member": "e⁻ + NbFCl2 → NbFCl⁻ + Cl", "note": "The methods disagree on the spin of NbFCl⁻: the quintet is lower in PBE0-D3(BJ) and r²SCAN-D4, by up to 0.17 eV. The relaxed NbFCl⁻ is taken as the triplet in every method.", "ωB97M-V": 3.18, "PBE0-D3(BJ)": 3.47, "r²SCAN-D4": 3.67, "B2GP-PLYP-D3(BJ)": 3.27, "CCSD(T)": 3.13}, {"member": "e⁻ + NbFCl3 → NbFCl2⁻ + Cl", "ωB97M-V": 2.27, "PBE0-D3(BJ)": 2.34, "r²SCAN-D4": 2.54, "B2GP-PLYP-D3(BJ)": 2.43, "CCSD(T)": 2.31}, {"member": "e⁻ + NbFCl4 → NbFCl3⁻ + Cl", "note": "CCSD(T) is unsure, since its triples move it by 0.73 eV for this value.", "ωB97M-V": 0.51, "PBE0-D3(BJ)": 0.77, "r²SCAN-D4": 1.18, "B2GP-PLYP-D3(BJ)": 0.91, "CCSD(T)": 0.75}], "agreement": {"margin": 0.05, "all methods": {"on_each_member's_sign": {"agree": 4, "disagree": 0}, "on_each_pair's_order": {"agree": 6, "disagree": 0}}, "PBE0-D3(BJ) against ωB97M-V": {"on_each_member's_sign": {"agree": 4, "disagree": 0}, "on_each_pair's_order": {"agree": 6, "disagree": 0}, "mean_difference": 0.193, "mean_absolute_difference_as_percent_of_the_mean_size": 7.6, "mean_absolute_difference_in_changes_between_members_as_percent_of_their_mean_size": 6.5}, "r²SCAN-D4 against ωB97M-V": {"on_each_member's_sign": {"agree": 4, "disagree": 0}, "on_each_pair's_order": {"agree": 6, "disagree": 0}, "mean_difference": 0.415, "mean_absolute_difference_as_percent_of_the_mean_size": 16.4, "mean_absolute_difference_in_changes_between_members_as_percent_of_their_mean_size": 13.0}, "B2GP-PLYP-D3(BJ) against ωB97M-V": {"on_each_member's_sign": {"agree": 4, "disagree": 0}, "on_each_pair's_order": {"agree": 6, "disagree": 0}, "mean_difference": 0.205, "mean_absolute_difference_as_percent_of_the_mean_size": 8.1, "mean_absolute_difference_in_changes_between_members_as_percent_of_their_mean_size": 7.9}, "CCSD(T) against ωB97M-V": {"on_each_member's_sign": {"agree": 4, "disagree": 0}, "on_each_pair's_order": {"agree": 6, "disagree": 0}, "mean_difference": 0.05, "mean_absolute_difference_as_percent_of_the_mean_size": 3.6, "mean_absolute_difference_in_changes_between_members_as_percent_of_their_mean_size": 7.9}}}]}